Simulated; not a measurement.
{"formula": "Sr3Co2AmO8", "space_group": "P1", "property": "band gap", "method": {"name": "HSE06, without phonons or spin–orbit coupling", "program": "our DFT code", "known_error": "We have no test on such magnets, and in our tests on four magnetic dioxides of actinides HSE06 missed the measured gap by 0.3 eV on average."}, "notes": ["The least direct gap is taken within one spin.", "With americium this gap may depend on the code: in our one test, of its diiodide, VASP's was 0.4 eV narrower than our DFT code's.", "HSE06 can hold up moments and open a false gap in a compound that is really a metal, as many with one d electron or a mixed valence are.", "HSE06 with spin–orbit coupling isn't set up here for magnets.", "Spin–orbit coupling, which is left out, splits a partly filled f shell, and may change this gap markedly.", "Coordinates of k are in the reciprocal axes of the conventional cell.", "The remaining notes are on the crystal's structure and ground state.", "Nearly all the compounds of Am from which the hull is built are copies of like elements' compounds, so a missing competing phase is likelier than usual.", "A partly filled 5f shell has several states in r²SCAN, and a calculation can end in one that is up to 0.1 eV per atom above the lowest, with another gap and another ranking of the magnetic orders. In our tests against measurement, r²SCAN bound trivalent americium too weakly, by about 0.8 eV for each Am atom, and tetravalent by 0.4. So it can make americium divalent where it really isn't.", "The ground state's moments on americium are the spins alone, without the orbital moments that spin–orbit coupling brings. In trivalent americium, the usual kind, the orbital moment cancels the spin, so americium may really have no moment.", "r²SCAN puts the filled 5f levels of americium too high and the empty ones too low, which can close a gap, and then makes its magnetic order unreliable.", "r²SCAN+U can choose the wrong magnetic order, or give one to a crystal that really has none.", "With a U, an order of the d orbitals can distort a crystal far more than it really does."], "caution": "Some of these results are doubtful; see the notes after them.", "structure": {"cell": {"a": 5.425, "b": 5.445, "c": 6.744, "alpha": 66.29, "beta": 89.87, "gamma": 89.77}, "sites": [["Sr", "1a", 0, 0, 0], ["Sr", "1a", 0.001, 0.2939, 0.4291], ["Sr", "1a", 0.489, 0.7989, 0.4253], ["Co", "1a", 0.4932, 0.1498, 0.7091], ["Co", "1a", 0.9961, 0.6551, 0.7082], ["Am", "1a", 0.5305, 0.4764, 0.979], ["O", "1a", 0.0114, 0.8153, 0.3992], ["O", "1a", 0.2375, 0.3975, 0.7276], ["O", "1a", 0.2579, 0.8643, 0.743], ["O", "1a", 0.4713, 0.3586, 0.3244], ["O", "1a", 0.5143, 0.0478, 0.0416], ["O", "1a", 0.7372, 0.4253, 0.6979], ["O", "1a", 0.7506, 0.9007, 0.7138], ["O", "1a", 0.9426, 0.4837, 0.0298]], "relaxed_in": "r²SCAN+U (U = 2.3 eV on Co)", "starting_structure": "a guess, made by putting other elements into another crystal's structure, with its cell estimated from like compounds, by learned potentials and a fit to DFT's volumes"}, "values": {"band_gap_eV": 1.77, "gap_type": "indirect", "valence_top_at": "zone-boundary point k = (0.5, 0, 0.5)", "conduction_bottom_at": "zone-boundary point k = (0.5, 0.5, 0.5)", "least_direct_gap_eV": 1.9, "least_direct_gap_at": "zone-boundary point k = (0.5, 0, 0.5)", "band_gap_with_spin_orbit_eV": null, "sizes_of_the_largest_moments_within_atomic_spheres_μB": {"Am": 4.63, "Co": 3.0, "O": 0.16}}, "ground_state": {"method": "r²SCAN+U", "program": "our DFT code", "energy_above_hull_meV_per_atom": 69, "band_gap_eV": 0.0, "band_gap_with_spin_orbit_eV": 0.0, "magnetic_order": "ferromagnetic", "kind_of_order_is_decided_in_this_method": false}, "notes_on_the_results": {"notes": ["In HSE06's run a moment on Co fell from 1.51 to 0.12 μB. In many like cases that we examined, a state that kept its moment lay lower in HSE06, so this gap may be a higher state's, and far off.", "Both edges belong to the majority spin.", "The moments change markedly in HSE06: one on Co is 0.12 μB, against 1.51 μB in r²SCAN+U.", "The structure was relaxed as a metal's, since r²SCAN+U leaves it no gap.", "The remaining notes are on the crystal's structure and ground state.", "The crystal's relaxation began in space group Amm2 with 14 atoms in the primitive cell, and didn't keep that symmetry.", "The magnetic order is undecided, since the lowest states are too close to rank with confidence.", "The crystal comes out as a metal with its U, which suits insulators: a U favours moments, and an order of charges or orbitals that would open a gap can be missed.", "Spin–orbit coupling takes the ground state's density of states at the Fermi level from 0.03 to 0.00 per eV per atom."]}, "run_times": {"this_property": ["Our DFT code, HSE06 single point with band energies, 3 runs (14 atoms, 100 k-points, spin-polarised): from 19 min to 41 min (both of those: bands at 10 k-points) on 16 vCPUs (Intel Xeon), summing to 93 min.", "Our DFT code, PBEsol+U single point, 6 runs (14 atoms, 18 k-points, spin-polarised): 28 to 53 s each on 4 vCPUs (Intel Xeon), summing to 3.6 min.", "Our DFT code, PBEsol+U search for the lowest filling of the orbitals (14 atoms, 18 k-points, spin-polarised, light settings): 8.6 min on 4 vCPUs (Intel Xeon).", "Together these used 26 vCPU-hours."]}}